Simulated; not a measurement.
{"formula": "KB5O7(OH)2·H2O", "space_group": "P2_1/c", "property": "one free layer's structure and bands, and the energy to peel it off the crystal", "method": {"name": "r²SCAN+rVV10, with HSE06 for the gap that is marked so", "program": "dft", "known_error": "In our tests its exfoliation energies lay within the wide scatter of measurements for three crystals and 35% under the one measurement for a fourth, the gaps of 11 monolayers were on average a fifth narrower than tunnelling spectra give on a substrate (which itself narrows them), and the ionisation energies of three dichalcogenides were within 0.15 eV of the usual values on a substrate, so that with the narrow gaps their affinities came out 0.4 to 0.6 eV too large, while wide-gap BN's ionisation energy was 1.5 eV too small. Those tests were all without HSE06."}, "notes": ["The layers touch through hydrogen atoms and may be held by hydrogen bonds, which hold none of the crystals in our tests.", "X lies along the layer's a, and Y along its b.", "The layer's values leave out spin–orbit coupling.", "The shortest contact between the crystal's layers is H–O.", "The layer was relaxed with about 14 Å of vacuum between its images, keeping its symmetry, and wasn't tested for distortions or unstable vibrations. Its cell is converged to about 0.3% by its stress, with any steps made between relaxations in fixed cells.", "The space group and the ground state are the bulk crystal's, as are the sizes of the errors in the later notes, though their warnings about the method hold for the layer too.", "The remaining notes are on the crystal's structure and ground state.", "The gap in r²SCAN+rVV10 is typically 20 to 30% too narrow, by our tests."], "caution": "Some of these results are doubtful; see the notes after them.", "values": {"exfoliation_energy_meV_per_Å2": 37.8, "exfoliation_energy_meV_per_atom": 39, "layer_band_gap_eV": 6.45, "layer_gap_is_direct": null, "layer_least_direct_gap_eV": 6.46, "layer_least_direct_gap_at": "Γ", "layer_band_gap_hse06_eV": 7.26, "layer_ionisation_energy_eV": 7.3, "layer_electron_affinity_eV": 0.85, "layer_magnetic_order": "none", "layer_thickness_between_outermost_nuclei_Å": 9.8, "layer_strain_when_freed_percent": {"least": -0.8, "greatest": -0.2}, "layer_spacing_in_the_crystal_Å": 9.33, "shortest_contact_between_layers_Å": 1.74}, "structure": {"free_layer": {"layer_group_in_its_standard_setting": "p2_1/b11", "cell": {"a": 7.324, "b": 11.256, "gamma": 90.0}, "columns": ["element", "x", "y", "height_Å"], "atoms": [["K", 0.0709, 0.2172, -1.575], ["K", 0.4291, 0.7172, -1.575], ["K", 0.5709, 0.2828, 1.575], ["K", 0.9291, 0.7828, 1.575], ["H", 0.5421, 0.7426, -4.9], ["H", 0.9579, 0.2426, -4.9], ["H", 0.6607, 0.5524, -4.227], ["H", 0.8393, 0.0524, -4.227], ["H", 0.6909, 0.7385, -3.799], ["H", 0.8091, 0.2385, -3.799], ["H", 0.2027, 0.4614, -3.63], ["H", 0.2973, 0.9614, -3.63], ["H", 0.7027, 0.0386, 3.63], ["H", 0.7973, 0.5386, 3.63], ["H", 0.1909, 0.7615, 3.799], ["H", 0.3091, 0.2615, 3.799], ["H", 0.1607, 0.9476, 4.227], ["H", 0.3393, 0.4476, 4.227], ["H", 0.0421, 0.7574, 4.9], ["H", 0.4579, 0.2574, 4.9], ["B", 0.6159, 0.414, -3.086], ["B", 0.8841, 0.914, -3.086], ["B", 0.0283, 0.514, -2.304], ["B", 0.4717, 0.014, -2.304], ["B", 0.5498, 0.2235, -1.892], ["B", 0.9502, 0.7235, -1.892], ["B", 0.0886, 0.9163, -1.222], ["B", 0.4114, 0.4163, -1.222], ["B", 0.694, 0.0563, -0.653], ["B", 0.806, 0.5563, -0.653], ["B", 0.194, 0.4437, 0.653], ["B", 0.306, 0.9436, 0.653], ["B", 0.5886, 0.5837, 1.222], ["B", 0.9114, 0.0837, 1.222], ["B", 0.0498, 0.2765, 1.892], ["B", 0.4502, 0.7765, 1.892], ["B", 0.5283, 0.986, 2.304], ["B", 0.9717, 0.486, 2.304], ["B", 0.1159, 0.086, 3.086], ["B", 0.3841, 0.586, 3.086], ["O", 0.5843, 0.695, -4.165], ["O", 0.9157, 0.195, -4.165], ["O", 0.6991, 0.4692, -4.119], ["O", 0.8009, 0.9692, -4.119], ["O", 0.1212, 0.4266, -2.986], ["O", 0.3788, 0.9266, -2.986], ["O", 0.6412, 0.2955, -2.909], ["O", 0.8588, 0.7955, -2.909], ["O", 0.0575, 0.6301, -2.54], ["O", 0.4425, 0.1301, -2.54], ["O", 0.5023, 0.4779, -2.218], ["O", 0.9977, 0.9778, -2.218], ["O", 0.5912, 0.9723, -1.329], ["O", 0.9088, 0.4723, -1.329], ["O", 0.0724, 0.7981, -1.08], ["O", 0.4276, 0.2981, -1.08], ["O", 0.6876, 0.1721, -0.991], ["O", 0.8124, 0.6721, -0.991], ["O", 0.1956, 0.9847, -0.374], ["O", 0.3044, 0.4847, -0.374], ["O", 0.6956, 0.5153, 0.374], ["O", 0.8044, 0.0153, 0.374], ["O", 0.1876, 0.3279, 0.991], ["O", 0.3124, 0.8279, 0.991], ["O", 0.5724, 0.7019, 1.08], ["O", 0.9276, 0.2019, 1.08], ["O", 0.0912, 0.5277, 1.329], ["O", 0.4088, 0.0277, 1.329], ["O", 0.0023, 0.0221, 2.218], ["O", 0.4977, 0.5221, 2.218], ["O", 0.5575, 0.8699, 2.54], ["O", 0.9425, 0.3699, 2.54], ["O", 0.1412, 0.2045, 2.909], ["O", 0.3588, 0.7045, 2.909], ["O", 0.6212, 0.0734, 2.986], ["O", 0.8788, 0.5734, 2.986], ["O", 0.1991, 0.0308, 4.119], ["O", 0.3009, 0.5308, 4.119], ["O", 0.0843, 0.805, 4.165], ["O", 0.4157, 0.305, 4.165]], "relaxed_in": "r²SCAN+rVV10"}, "bulk_crystal": {"cell": {"a": 9.415, "b": 7.384, "c": 11.275, "beta": 97.55}, "sites": [["K", "4e", 0.1705, 0.068, 0.2331], ["H", "4e", 0.4057, 0.1784, 0.4848], ["H", "4e", 0.4071, 0.6925, 0.78], ["H", "4e", 0.4431, 0.6572, 0.6071], ["H", "4e", 0.4596, 0.0664, 0.7238], ["B", "4e", 0.068, 0.6917, 0.0656], ["B", "4e", 0.1329, 0.0921, 0.9281], ["B", "4e", 0.2041, 0.5497, 0.2451], ["B", "4e", 0.2485, 0.0242, 0.5372], ["B", "4e", 0.3297, 0.6133, 0.4501], ["O", "4e", 0.042, 0.1981, 0.986], ["O", "4e", 0.1062, 0.6854, 0.1851], ["O", "4e", 0.1202, 0.0775, 0.8081], ["O", "4e", 0.1387, 0.5909, 0.9884], ["O", "4e", 0.2358, -0.0021, 1.0023], ["O", "4e", 0.2776, 0.05, 0.6574], ["O", "4e", 0.3134, 0.6385, 0.33], ["O", "4e", 0.3189, 0.1098, 0.4557], ["O", "4e", 0.4377, 0.6975, 0.5208], ["O", "4e", 0.4432, 0.5895, 0.7371]], "relaxed_in": "r²SCAN+rVV10", "starting_structure": "a measured one from the Crystallography Open Database"}}, "ground_state": {"method": "r²SCAN+rVV10", "program": "dft", "energy_above_hull_meV_per_atom": 0, "magnetic_order": "none"}, "notes_on_the_results": {"notes": ["In the search for a better stacking of the layers, at least one stacking formed or broke a bond as its atoms relaxed, and is counted as it was before that.", "The layer's gap comes out indirect, with its valence top at X and its conduction bottom at Γ, but by under 0.1 eV, too little for the method to settle.", "In HSE06, by the DFT code, at the same positions and without spin–orbit coupling, the layer's gap is 7.26 eV, direct or nearly so. The crystal's gap in HSE06 is 8.16 eV.", "The lowest empty level lies so near the vacuum's that it may be a diffuse state, which spreads out from the layer's faces. Its depth, and so the gap and the affinity, can depend much on the functional."]}, "run_times": {"this_property": ["r²SCAN+rVV10 single point, 16 runs (80 atoms): from 8 s (18 k-points) to 19 s (6 k-points, cell with vacuum) on 16 vCPUs (AMD EPYC), summing to 3.2 min.", "r²SCAN+rVV10 relaxation in a fixed cell, 7 runs (80 atoms): from 24 s (18 k-points, 9 steps) to 39 s (6 k-points, cell with vacuum, 9 steps) on 16 vCPUs (AMD EPYC), summing to 3.7 min.", "r²SCAN+rVV10 single point with band energies, 2 runs (80 atoms, 8 k-points, cell with vacuum): 54 s (bands at 42 k-points) and 73 s (bands at 32 k-points) on 16 vCPUs (AMD EPYC).", "HSE06 single point with band energies (80 atoms, 4 k-points, bands at 1 k-point, cell with vacuum): 65 s on 32 vCPUs (AMD EPYC).", "HSE06 single point (80 atoms, 8 k-points): 24 s on 32 vCPUs (AMD EPYC).", "Together these used 3.2 vCPU-hours."]}}